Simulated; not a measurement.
{"formula": "MgF2", "space_group": "I4_1/amd", "property": "lattice thermal conductivity", "of": {"temperature_K": 600}, "method": {"name": "the phonons' Boltzmann equation with three-phonon, four-phonon and isotope scattering, and wave-like tunnelling between branches, on forces from r²SCAN", "program": "The DFT code, phono3py 4.13 and FourPhonon 1.3, with our own scripts for the force constants", "known_error": "In our test of r²SCAN near 300 K on 7 crystals with such strongly damped phonons, it was typically a factor of 1.4 from the measured value, and mostly too low."}, "notes": ["The conductivity is a mean over directions, for the perfect lattice as it is at 0 K, whether or not that survives to this temperature.", "The force constants were fitted to the forces in 108 randomly displaced supercells, with Born charges found by perturbation theory with r²SCAN.", "The strongest bonds set the cubic forces' share, which says little of a loosely held atom.", "The carriers' medians are weighted by the heat that each mode carries, and that of the free path needn't be the product of the other two. These medians follow whichever modes still carry the heat, so more scattering can raise them.", "Branches are counted from the lowest at each wavevector.", "The phonons' mesh has 2,250 wavevectors, and a listed mode's share of the heat is that of all its equivalent wavevectors together. The modes nearest Γ also stand for the longer waves that the mesh misses, so their shares, and those of the lowest frequencies, depend on the mesh. The four-phonon rates are sampled at random, so the lifetime and share of a mode that is scattered mostly that way can be far off.", "Tunnelling between branches is in the conductivity, and is left out of the shares of the heat and of the medians.", "Wavevectors q are in the reciprocal axes of the conventional cell.", "The remaining notes are on the crystal's structure and ground state.", "The gap of a halide in r²SCAN is typically 25 to 35% too narrow, by our tests."], "caution": "Some of these results are doubtful; see the notes after them.", "structure": {"origin_choice": 2, "cell": {"a": 3.879, "c": 9.546}, "sites": [["Mg", "4a", 0, 0.75, 0.125], ["F", "8e", 0, 0.25, 0.0861]], "relaxed_in": "r²SCAN", "starting_structure": "a calculated one from the Alexandria database"}, "values": {"conductivity_W_per_m_K": 7.1, "conductivity_by_axis_W_per_m_K": {"a": 8.3, "b": 8.3, "c": 4.6}, "isotopically_pure_conductivity_W_per_m_K": 7.1, "conductivity_in_100_nm_grains_W_per_m_K": 6.1, "conductivity_by_axis_within_one_100_nm_grain_W_per_m_K": {"a": 7.2, "b": 7.2, "c": 3.9}, "frequency_below_which_heat_is_carried_in_100_nm_grains_cm-1": {"50%": 132, "90%": 322}, "percent_of_heat_by_the_lowest_three_branches_in_100_nm_grains": 60, "lattice_thermal_diffusivity_mm2_per_s": 2.2, "isochoric_heat_capacity_MJ_per_m3_K": 3.27, "heat_carriers": {"median_free_path_nm": 6.3, "median_speed_km_per_s": 3.3, "median_lifetime_ps": 1.8, "percent_of_heat_capacity_that_carries_half_the_heat": 4.1}, "frequency_below_which_heat_is_carried_cm-1": {"50%": 116, "90%": 312}, "percent_of_heat_by_frequency_cm-1": {"0 to 50": 18, "50 to 100": 23, "100 to 150": 20, "150 to 200": 12, "200 to 250": 10, "250 to 300": 5, "300 to 350": 5, "350 to 400": 2, "over 400": 4}, "percent_of_heat_by_branch": {"1": 27, "2": 20, "3": 19, "4": 6, "5": 5, "6": 5, "7 to 18": 18}, "modes_that_carry_the_most_heat": [{"branch": 1, "at": "q = (1/15, 0, 0)", "equivalent_wavevectors": 4, "frequency_cm-1": 16, "speed_km_per_s": 3.0, "lifetime_ps": 110, "percent_of_heat": 2.6}, {"branch": 2, "at": "q = (1/15, 0, 0)", "equivalent_wavevectors": 4, "frequency_cm-1": 18, "speed_km_per_s": 3.1, "lifetime_ps": 73, "percent_of_heat": 1.9}, {"branch": 3, "at": "q = (1/15, 0, 1/5)", "equivalent_wavevectors": 8, "frequency_cm-1": 57, "speed_km_per_s": 6.9, "lifetime_ps": 6.7, "percent_of_heat": 1.7}, {"branch": 1, "at": "q = (1/15, 0, 1/5)", "equivalent_wavevectors": 8, "frequency_cm-1": 25, "speed_km_per_s": 2.9, "lifetime_ps": 32, "percent_of_heat": 1.5}, {"branch": 3, "at": "q = (1/15, 1/15, 1/5)", "equivalent_wavevectors": 8, "frequency_cm-1": 66, "speed_km_per_s": 6.3, "lifetime_ps": 7.8, "percent_of_heat": 1.5}, {"branch": 3, "at": "q = (1/15, 0, 0)", "equivalent_wavevectors": 4, "frequency_cm-1": 47, "speed_km_per_s": 8.1, "lifetime_ps": 7.8, "percent_of_heat": 1.4}, {"branch": 1, "at": "q = (1/15, 1/15, 0)", "equivalent_wavevectors": 4, "frequency_cm-1": 23, "speed_km_per_s": 3.0, "lifetime_ps": 59, "percent_of_heat": 1.3}, {"branch": 3, "at": "q = (0, 0, 1/5)", "equivalent_wavevectors": 2, "frequency_cm-1": 40, "speed_km_per_s": 5.7, "lifetime_ps": 20, "percent_of_heat": 1.1}], "heat_capacity_weighted_anharmonic_linewidth_percent_of_frequency": 4.0, "cubic_forces_at_classical_thermal_displacements_percent_of_harmonic": 24, "four_phonon_percent_of_heat_carrying_phonons_scattering": 18, "tunnelling_percent_of_conductivity": 10}, "ground_state": {"method": "r²SCAN", "program": "dft", "energy_above_hull_meV_per_atom": 41, "magnetic_order": "none"}, "notes_on_the_results": {"notes": ["The conductivity would be 22% higher without four-phonon scattering, and 1% lower in the relaxation-time approximation.", "Our own correction for the longest sound waves, which phono3py's mesh samples poorly, gives 6% of the conductivity.", "The grains' walls are taken to scatter every phonon. The conductivity in grains includes 0.72 W/(m K) of tunnelling, which was calculated again with the walls' scattering added to the modes' widths. The values by axis within one grain include tunnelling.", "Tunnelling isn't calculated again for the mean values without four-phonon scattering and with one isotope of each element, but is held at 0.72 W/(m K).", "By the fitted force constants, the lowest optical mode at Γ is 152 cm⁻¹, moving the atoms mostly perpendicular to c, with 95% of its kinetic energy on F; and the lowest mode of the waves that double the cell, at the zone-boundary point q = (0, 0, 1), is 68 cm⁻¹, moving the atoms mostly perpendicular to c, with 56% of its kinetic energy on F and 44% on Mg. A mode can be low because its atoms are heavy, so these shares needn't show which atom is held most loosely.", "At 600 K its phonons are strongly damped. Heat then also shifts their frequencies, which is left out, and can change the value by a third or more.", "A separate calculation of its harmonic spectrum, by frozen waves, found no imaginary mode at its own wavevectors.", "The remaining notes are on the crystal's structure and ground state.", "The crystal lies 41 meV per atom above another structure of this formula, one from the Materials Project in space group P4_2/mnm."]}, "run_times": {"this_property": ["Drawing of randomly displaced supercells: 1 s on 4 vCPUs (AMD EPYC).", "r²SCAN single point, 112 runs: from 6 s (18 atoms, 18 k-points) to 18 s (30 atoms, 16 k-points) on 4 vCPUs, summing to 17 min.", "r²SCAN DFPT permittivity and Born charges with their ground state (6 atoms, 147 k-points, further k-points of its own for the field's response): 9 s on 4 vCPUs (AMD EPYC).", "phono3py and FourPhonon, phonon Boltzmann transport with three-phonon scattering and randomly sampled four-phonon processes, after a fit of force constants to given forces (6 atoms, 2,250 three-phonon q-points): 4.2 min on 16 vCPUs (AMD EPYC).", "Together these used 2.2 vCPU-hours."]}}